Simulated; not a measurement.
{"formula": "Zr3AsP2", "space_group": "P6_3/mmc", "property": "Bader charges", "method": {"name": "r²SCAN, with Bader's analysis of the density", "program": "our DFT code", "known_error": "In our tests on over 100 crystals, our DFT code's and VASP's mean charges of an element differed by 0.01 e in the median, and by about 0.3 e at most, in perchlorates, where our DFT code's match a calculation with all the electrons."}, "notes": ["A Bader charge is not an oxidation state: in a salt it's usually smaller, and in an alloy it also counts how the atoms share the space.", "Our own script averages the atoms' charges, and gives any maximum of the density on a bond between two like atoms of a non-metal or metalloid to those atoms.", "Electrons between the atoms, as in an electride, count as an atom's unless the density has a maximum there."], "structure": {"cell": {"a": 3.77, "c": 18.692}, "sites": [["Zr", "2a", 0, 0, 0], ["Zr", "4f", "1/3", "2/3", 0.1574], ["As", "2b", 0, 0, 0.25], ["P", "4f", "1/3", "2/3", 0.5807]], "relaxed_in": "r²SCAN", "starting_structure": "a calculated one from the Alexandria database"}, "values": {"mean_charges_e": {"Zr": 1.7, "As": -1.51, "P": -1.8}, "mean_basin_volumes_Å3": {"Zr": 13.9, "As": 26.3, "P": 23.6}}, "ground_state": {"method": "r²SCAN", "program": "our DFT code", "energy_above_hull_meV_per_atom": 38, "magnetic_order": "none"}, "run_times": {"this_property": ["Our DFT code, r²SCAN single point with Bader charges (12 atoms, 507 k-points): 24 s on 4 vCPUs (AMD EPYC)."]}}